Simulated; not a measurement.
{"formula": "TaI2Cl3", "space_group": "P-1", "property": "point defect", "of": {"defect": "I vacancy", "site": ["I", "2i", 0.4962, 0.6072, 0.3456]}, "method": {"name": "HSE06 supercell at one k-point, with the atoms held where r²SCAN+rVV10 left them after a search in PBEsol, and corrected for its size", "program": "VASP 6.6.1, with our DFT code for the band gap and the permittivities, our DFT code for the search for higher spins, and pydefect 0.10.1 for the correction", "known_error": "Seven anion vacancies' levels were 0.5 eV from measured ones on average."}, "notes": ["Only the nearest neighbours are listed, so longer bonds may be left out.", "The remaining notes are on the crystal's structure and ground state.", "With spin–orbit coupling a gap in r²SCAN+rVV10 is usually too narrow, so it needn't be nearer the real one than the gap without."], "caution": "Some of these results are doubtful; see the notes after them.", "structure": {"cell": {"a": 6.223, "b": 6.971, "c": 10.429, "alpha": 109.41, "beta": 91.84, "gamma": 112.48}, "sites": [["Ta", "2i", 0.1092, 0.2384, 0.2195], ["I", "2i", 0.2911, 0.1741, 0.9622], ["I", "2i", 0.4962, 0.6072, 0.3456], ["Cl", "2i", 0.0983, 0.783, 0.6057], ["Cl", "2i", 0.0779, 0.5803, 0.8567], ["Cl", "2i", 0.2706, 0.0045, 0.2522]], "relaxed_in": "r²SCAN+rVV10", "starting_structure": "a calculated one from the Open Quantum Materials Database"}, "values": {"host_band_gap_eV": 2.44, "stable_charges": [1, 0, -1], "further_charges_may_be_stable": true, "transition_levels": [{"charges": "+1/0", "above_valence_band_eV": 1.5, "below_conduction_band_eV": 0.95}, {"charges": "0/-1", "above_valence_band_eV": null, "below_conduction_band_eV": null}]}, "ground_state": {"method": "r²SCAN+rVV10", "program": "our DFT code", "energy_above_hull_meV_per_atom": 15, "magnetic_order": "none"}, "notes_on_the_results": {"notes": ["Charges from +1 to −1 were calculated, in a supercell of 48 atoms whose images lie 12.0 Å apart. There, at one mean-value k-point, away from Γ, VASP relaxed six defect structures with PBEsol, and then, with r²SCAN+rVV10, the best at each charge that the defect held. A relaxation stops, often at its first step in the second functional, once it is predicted to gain under 4 meV more in the first or 8 meV in the second, and that gain is counted. One that runs out of steps may have up to 50 meV left. The size correction (after Kumagai and Oba) uses a static permittivity of 4.9 to 8.1 by axis. Of two sites it is on the one that is lowest at a charge of +1, by 0.26 eV in PBEsol. Its other charges were started only there, and on another site its levels may differ.", "VASP then ran HSE06 on four of the defect's structures and on the perfect cell, with the atoms held. Those are the states that were stable in r²SCAN or might become so, and the hybrid hasn't tested any other charge. The valence-band top is the perfect cell's highest level, moved by r²SCAN's step from its k-point to the true top, and the gap of 2.4 eV is HSE06's by our DFT code. These values leave out spin–orbit coupling, which narrows the ground state's gap by 0.23 eV.", "As the Fermi level rises through the gap, the defect's charge goes from +1 to 0, then −1. (+1/0) lies 1.50 eV above the valence-band top and 0.95 eV below the conduction-band bottom.", "At a charge of +1, one Cl atom nearby moves 1.2 Å towards the site, and then has 1 Ta at 2.22 Å, while one other Cl atom moves 1.2 Å towards the site. At a charge of 0, with one unpaired electron and 81% of the atoms' spin on one Ta, one Cl atom nearby moves 1.0 Å towards the site, and then has 1 Ta at 2.26 Å, while one other Cl atom moves 0.8 Å towards the site. At a charge of −1, its nearest Ta (at first 2.64 Å away) moves about 0.7 Å outwards.", "Where a closed shell's last filled and first empty orbitals lay close in energy and were at least partly localised, our DFT code relaxed it in r²SCAN+rVV10 both without spin and as a triplet. For the charge of −1, where they lay 0.34 eV apart, the triplet puts an electron into the conduction band, and so isn't counted as a state of the defect; its total energy is 0.20 eV higher than the closed shell's. Our DFT code then ran HSE06 on both spins, each held at its own structure in r²SCAN+rVV10. In HSE06 the triplet at −1 puts a carrier into a band. At the closed shell's structure instead, the triplet lies 0.76 eV higher than the closed shell. No state with opposed spins and no net moment was sought.", "No starting structure put a second electron into the first one's distortion, so a state with two may lie lower than any here, which would deepen its level or add one.", "HSE06 often makes so wide a gap too narrow, by a few tenths of an eV or, in the widest, by over 2 eV, so levels may lie further from one edge or both than is given, and one just inside the true gap may be missed.", "At one or more charges, the potentials at the distant atoms, on which the correction for the supercell's size is aligned, disagree among themselves. So that correction is unusually uncertain there, and the values that it's likeliest to spoil aren't given.", "The remaining notes are on the crystal's structure and ground state.", "The crystal's relaxation moved far from the starting structure.", "In our tests on crystals of molecules, so narrow a gap in r²SCAN+rVV10 was typically 25 to 40% narrower than HSE06's."]}, "run_times": {"this_property": ["Our DFT code, r²SCAN single point (12 atoms, 24 k-points): 11 s on 4 vCPUs (Intel Xeon).", "Our DFT code, r²SCAN single point (12 atoms, 120 k-points): 15 s on 16 vCPUs (Intel Xeon).", "Our DFT code, r²SCAN single point with band energies, 2 runs (12 atoms, 24 k-points): 10 s (bands at 38 k-points) and 11 s (bands at 77 k-points) on 16 vCPUs (Intel Xeon).", "Our DFT code, r²SCAN single point with band energies, 2 runs (12 atoms): 17 s (24 k-points, bands at 15 k-points) and 36 s (60 k-points, bands at 4 k-points) on 4 vCPUs (Intel Xeon).", "Our DFT code, HSE06 single point with band energies (12 atoms, 24 k-points, bands at 3 k-points): 4.4 min on 16 vCPUs (Intel Xeon).", "Our DFT code, r²SCAN DFPT Γ-point phonons, permittivity and Born charges with their ground state (12 atoms, 48 k-points, further k-points of its own for the field's response): 78 s on 16 vCPUs (Intel Xeon).", "pydefect, finite-size charge corrections, 14 runs: 2 to 4 s each on 4 vCPUs, summing to 36 s.", "Our DFT code, r²SCAN+rVV10 relaxation of a supercell's atoms, to compare its spins, 2 runs (47 atoms, 1 k-point): 2.2 min (3 steps) and 12 min (spin-polarised, 6 steps) on 4 vCPUs (Intel Xeon).", "Our DFT code, HSE06 single point of a supercell, to compare its spins, 3 runs (47 atoms, 1 k-point): from 2.1 min to 7.7 min (spin-polarised) on 4 vCPUs (Intel Xeon), summing to 17 min.", "Its runs, timed or not, include those on the perfect crystal, and the semilocal search for the defect's structures."]}}